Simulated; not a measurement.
{"material": "amorphous SiO₂/largely crystalline HfO₂ with an oxide layer of 50% B and 50% Lu", "family": "dipole layers between amorphous silica and largely crystalline hafnia", "design": {"dopant": "B", "codopant": "Lu", "share": 50}, "added_cations_1e14_per_cm2": {"B": 3.63, "Lu": 3.63}, "method": "Learned potentials made this structure. NEP89 quenched the two films, and PET-MAD relaxed them, and then, with every mass set to 25 u, melted the middle of the stack at 5000 K, held it at 3200 K for 4.5 ps, cooled it to 1400 K in 9 ps and then to 100 K, and relaxed it. r²SCAN at 500 eV (PAW, Γ point, dipole correction) then relaxed it for up to 12 steps, towards 0.12 eV/Å. Atoms tagged 0 stayed where the potentials put them, and those tagged 2 moved as one body. The undoped stacks' and crystalline oxides' values were calculated beforehand in the DFT code, with the same PAW files. A threshold shift is the vacuum step of a blank, which is the same stack with a layer of HfO₂, less this stack's.", "check_against_measurements": "This method missed its check: for six elements, differences between mean shifts were 0.32 V off, where 0.25 was allowed and predicting no change gives 0.44. That supports a large change's direction, and not its size. The other quantities are unchecked. No measured shift was compared for B. No measured shift was compared for Lu.", "limits": "There is no silicon channel, gate metal or fixed charge, and the layer was put at the interface by hand. The potentials have no explicit long-range electrostatics. PET-MAD's energies favour large dipoles more than r²SCAN's do, so it probably exaggerates differences between layers. The slab's free faces can set its gap. The melt's height is fixed by an assumed volume for each oxide, which the added thickness mostly repeats.", "note": "This is one small glass. Its step scatters from glass to glass by 0.6 to 1.2 V, depending on the layer, so only the mean of many is a prediction. A state's shares are as the DFT code divides it among the atoms, and another division would give other shares.", "zero_of_the_shifts": "The blank only adds HfO₂ to HfO₂, which should shift nothing, yet its vacuum step lies 0.26 ± 0.05 V from that of the stack with no layer, for an unknown cause. So the zero of these shifts is unsure by about that much, and those from the blank were mostly more negative than the measured ones. This layer's mean shift is negative from the blank and positive from the stack with no layer, so the calculation doesn't show which way it moves a threshold.", "threshold_shift_of_all_cells_V": {"mean": -0.141, "standard_error": 0.079, "cells": 125, "mean_from_the_stack_with_no_layer": 0.133}, "r2SCAN": {"vacuum_step_hafnia_less_silica_eV": 0.418, "slab_gap_eV": 3.237, "highest_filled_state_shares": {"O": 0.95, "Si": 0.0, "Hf": 0.05, "Lu": 0.0, "B": 0.0}, "lowest_empty_state_shares": {"O": 0.61, "Si": 0.36, "Hf": 0.0, "Lu": 0.02, "B": 0.0}, "threshold_shift_V": -2.279, "largest_force_left_eV_per_angstrom": 0.037, "dopants": {"B": {"effective_coordination_number": 2.96, "oxygen_bond_angstrom": 1.375, "share_of_its_oxygens_on_Si": 0.0, "share_of_its_oxygens_on_Hf": 0.92}, "Lu": {"effective_coordination_number": 4.68, "oxygen_bond_angstrom": 2.143, "share_of_its_oxygens_on_Si": 0.12, "share_of_its_oxygens_on_Hf": 0.75}}, "Si_O_Si_bridges": 46, "oxygens_on_one_Si": 3, "O_O_bonds": 0}, "structure_from_the_learned_potentials": {"cell_angstrom": [10.5, 10.5, 29.0], "elements": "O O O O Si O Si O O O O O Si O O Si Si Si O Si Si O O O Si O Si O O Si O O O Si O O O O O Si Si O O Si O O O O O Si Si O O O O O O Si Si O Si O O O Si Si O O Si O O Si O Hf Hf O O O O O O O O O O O O Hf O O Hf Hf O O O Hf Hf O O Hf O Hf Hf O Hf Hf Hf Hf O O Hf O Hf O O O O O O O O O O Hf O O O O Hf Hf Hf Hf O O O O Hf O Hf O O Hf O O O O Lu Lu B Lu Lu B O B O O O O O O B O O O", "tags": "01001111001000010100011011110001001000001110110010001011111100011010110121211222221112211222122211121112112111222212111121112122211212222221211111111111111111111111", "positions_angstrom": [[7.958, 3.794, 7.719], [6.108, 8.529, 10.139], [5.118, 6.359, 5.419], [9.864, 5.05, 6.168], [2.867, 9.777, 9.603], [0.811, 2.866, 9.878], [3.332, 4.195, 11.088], [4.579, 8.066, 12.393], [9.252, 0.925, 7.871], [0.346, 1.408, 5.738], [4.85, 4.135, 11.633], [6.62, 9.999, 7.733], [1.799, 3.466, 8.682], [5.679, 4.941, 7.508], [5.818, 0.955, 5.56], [0.258, 7.692, 12.084], [1.825, 1.175, 6.415], [5.982, 8.595, 11.775], [1.164, 7.209, 6.626], [4.845, 2.131, 6.111], [5.746, 4.946, 5.875], [6.534, 3.619, 9.784], [6.725, 2.331, 12.102], [1.703, 10.051, 6.421], [0.902, 1.349, 10.483], [3.821, 4.046, 18.055], [8.09, 6.42, 11.878], [7.37, 4.926, 12.045], [5.318, 7.782, 7.749], [0.31, 5.913, 7.2], [3.46, 8.271, 6.074], [2.187, 4.526, 12.021], [8.858, 8.914, 8.9], [5.643, 9.071, 8.682], [2.766, 9.089, 11.035], [2.117, 8.838, 8.499], [7.311, 4.863, 5.41], [4.976, 3.59, 5.359], [1.847, 2.175, 7.703], [2.095, 8.552, 6.901], [9.409, 7.488, 9.465], [2.829, 9.495, 13.797], [7.718, 0.633, 10.109], [9.296, 1.217, 6.241], [9.577, 6.618, 12.592], [3.201, 3.852, 9.501], [4.357, 10.012, 9.0], [9.771, 6.56, 8.226], [8.292, 6.642, 10.287], [6.4, 3.652, 8.192], [5.002, 7.804, 6.149], [8.697, 2.614, 5.665], [0.174, 7.675, 10.461], [8.28, 0.032, 5.692], [10.335, 9.171, 12.59], [6.304, 10.168, 12.144], [2.131, 5.98, 17.769], [8.947, 0.034, 9.176], [7.374, 0.811, 11.696], [1.764, 7.405, 12.63], [6.719, 10.214, 6.096], [3.318, 1.574, 5.837], [5.481, 2.404, 7.621], [10.274, 0.279, 10.044], [10.223, 0.259, 12.929], [8.514, 4.124, 6.223], [2.299, 0.766, 9.897], [6.064, 8.851, 5.471], [6.422, 3.783, 11.358], [7.108, 7.595, 12.393], [1.253, 4.799, 7.932], [3.004, 8.535, 12.545], [6.335, 2.459, 21.817], [8.811, 9.498, 19.487], [7.8, 2.457, 23.21], [7.454, 6.064, 17.673], [10.4, 4.097, 19.864], [1.082, 5.959, 21.821], [1.082, 9.464, 21.817], [1.085, 2.462, 21.827], [9.058, 9.472, 21.62], [3.846, 7.713, 23.576], [4.908, 9.446, 18.022], [9.753, 1.955, 17.749], [10.232, 9.467, 18.065], [6.652, 4.205, 23.639], [3.809, 9.474, 21.621], [0.937, 0.683, 18.336], [8.562, 2.676, 14.87], [3.844, 4.211, 23.587], [5.222, 7.708, 22.111], [7.805, 5.956, 23.209], [7.435, 9.525, 17.876], [1.407, 7.712, 23.629], [9.06, 2.46, 21.628], [5.216, 0.71, 22.109], [6.219, 7.892, 18.168], [0.949, 4.315, 15.7], [7.048, 2.46, 18.102], [10.466, 0.712, 22.112], [4.982, 0.796, 19.945], [3.525, 5.881, 19.443], [3.561, 9.423, 19.484], [6.658, 7.707, 23.635], [1.016, 7.744, 18.248], [2.902, 4.554, 16.392], [7.805, 9.461, 23.206], [3.54, 2.492, 19.507], [10.153, 0.737, 20.011], [2.468, 0.661, 19.69], [2.554, 5.959, 23.206], [6.332, 9.459, 21.821], [2.553, 2.461, 23.215], [9.092, 4.211, 23.583], [7.64, 0.667, 19.746], [1.401, 0.709, 23.638], [1.524, 1.079, 16.468], [4.993, 7.657, 19.922], [7.875, 4.311, 19.638], [7.717, 7.681, 19.634], [9.092, 0.709, 23.584], [0.779, 7.756, 15.964], [4.277, 1.635, 17.695], [8.7, 2.386, 19.424], [6.649, 0.71, 23.635], [1.554, 2.758, 18.677], [3.843, 0.712, 23.583], [1.404, 4.213, 23.641], [10.47, 7.712, 22.108], [6.171, 0.634, 18.225], [10.376, 6.03, 15.902], [10.468, 4.209, 22.115], [8.464, 5.984, 15.468], [9.059, 5.962, 21.624], [9.097, 7.713, 23.577], [3.812, 5.957, 21.623], [2.554, 9.464, 23.205], [3.81, 2.464, 21.629], [5.217, 4.206, 22.114], [10.038, 6.182, 17.804], [6.333, 5.955, 21.824], [8.863, 6.043, 19.48], [10.265, 7.653, 19.945], [4.021, 2.939, 15.635], [3.946, 5.986, 15.547], [6.576, 4.61, 16.047], [10.363, 2.29, 15.736], [6.156, 4.33, 18.29], [4.841, 6.616, 16.358], [1.628, 9.718, 15.476], [6.645, 2.879, 14.778], [7.473, 5.614, 16.318], [4.959, 4.219, 20.061], [4.599, 1.958, 16.392], [0.757, 1.248, 12.101], [0.056, 0.419, 14.485], [2.46, 7.662, 19.689], [2.284, 4.323, 20.14], [2.205, 9.376, 17.79], [5.798, 7.508, 16.116], [1.191, 3.769, 19.525], [8.699, 0.708, 12.581], [5.774, 1.346, 15.985], [4.814, 6.296, 17.788]]}, "structure_after_r2SCAN": {"cell_angstrom": [10.5, 10.5, 29.0], "elements": "O O O O Si O Si O O O O O Si O O Si Si Si O Si Si O O O Si O Si O O Si O O O Si O O O O O Si Si O O Si O O O O O Si Si O O O O O O Si Si O Si O O O Si Si O O Si O O Si O Hf Hf O O O O O O O O O O O O Hf O O Hf Hf O O O Hf Hf O O Hf O Hf Hf O Hf Hf Hf Hf O O Hf O Hf O O O O O O O O O O Hf O O O O Hf Hf Hf Hf O O O O Hf O Hf O O Hf O O O O Lu Lu B Lu Lu B O B O O O O O O B O O O", "tags": "01001111001000010100011011110001001000001110110010001011111100011010110121211222221112211222122211121112112111222212111121112122211212222221211111111111111111111111", "positions_angstrom": [[7.958, 3.794, 7.719], [6.143, 8.514, 10.111], [5.118, 6.359, 5.419], [9.864, 5.05, 6.168], [2.869, 9.78, 9.597], [0.796, 2.859, 9.852], [3.352, 4.109, 11.114], [4.615, 7.961, 12.296], [9.252, 0.925, 7.871], [0.346, 1.408, 5.738], [4.879, 4.101, 11.617], [6.62, 9.999, 7.733], [1.799, 3.466, 8.682], [5.679, 4.941, 7.508], [5.818, 0.955, 5.56], [0.306, 7.692, 12.044], [1.825, 1.175, 6.415], [6.015, 8.558, 11.752], [1.164, 7.209, 6.626], [4.845, 2.131, 6.111], [5.746, 4.946, 5.875], [6.546, 3.623, 9.772], [6.794, 2.316, 12.054], [1.703, 10.051, 6.421], [0.908, 1.348, 10.475], [4.213, 4.262, 17.771], [8.14, 6.404, 11.875], [7.399, 4.909, 12.043], [5.318, 7.782, 7.749], [0.31, 5.913, 7.2], [3.46, 8.271, 6.074], [2.202, 4.332, 12.069], [8.858, 8.914, 8.9], [5.643, 9.071, 8.682], [2.782, 9.022, 10.975], [2.117, 8.838, 8.499], [7.311, 4.863, 5.41], [4.976, 3.59, 5.359], [1.847, 2.175, 7.703], [2.095, 8.552, 6.901], [9.411, 7.488, 9.467], [2.953, 9.533, 13.629], [7.75, 0.624, 10.111], [9.296, 1.217, 6.241], [9.642, 6.603, 12.526], [3.194, 3.848, 9.509], [4.357, 10.012, 9.0], [9.771, 6.56, 8.226], [8.304, 6.624, 10.276], [6.4, 3.652, 8.192], [5.002, 7.804, 6.149], [8.697, 2.614, 5.665], [0.2, 7.684, 10.42], [8.28, 0.032, 5.692], [10.408, 9.172, 12.548], [6.293, 10.141, 12.107], [2.503, 6.178, 17.532], [8.967, 0.026, 9.179], [7.389, 0.769, 11.701], [1.809, 7.357, 12.579], [6.719, 10.214, 6.096], [3.318, 1.574, 5.837], [5.481, 2.404, 7.621], [10.322, 0.254, 9.998], [10.245, 0.247, 12.934], [8.514, 4.124, 6.223], [2.32, 0.771, 9.909], [6.064, 8.851, 5.471], [6.451, 3.769, 11.346], [7.163, 7.588, 12.372], [1.253, 4.799, 7.932], [3.061, 8.473, 12.473], [6.711, 2.708, 21.533], [9.184, 9.746, 19.191], [8.176, 2.706, 22.926], [7.815, 6.319, 17.4], [10.776, 4.314, 19.581], [1.458, 6.209, 21.536], [1.458, 9.713, 21.533], [1.46, 2.712, 21.543], [9.434, 9.722, 21.335], [4.222, 7.962, 23.292], [5.279, 9.692, 17.739], [10.114, 2.214, 17.473], [10.619, 9.707, 17.77], [7.028, 4.454, 23.355], [4.185, 9.723, 21.336], [1.315, 0.939, 18.076], [8.946, 2.993, 14.522], [4.22, 4.46, 23.302], [5.598, 7.957, 21.826], [8.18, 6.206, 22.924], [7.812, 9.769, 17.58], [1.783, 7.961, 23.345], [9.436, 2.71, 21.344], [5.592, 0.959, 21.825], [6.583, 8.142, 17.886], [1.289, 4.508, 15.484], [7.421, 2.704, 17.776], [10.842, 0.962, 21.828], [5.357, 1.049, 19.656], [3.904, 6.111, 19.181], [3.939, 9.666, 19.208], [7.033, 7.957, 23.351], [1.393, 7.941, 18.014], [3.251, 4.752, 16.143], [8.18, 9.71, 22.922], [3.924, 2.731, 19.23], [10.522, 0.993, 19.716], [2.84, 0.901, 19.417], [2.93, 6.209, 22.922], [6.707, 9.708, 21.536], [2.929, 2.71, 22.93], [9.468, 4.461, 23.299], [8.013, 0.915, 19.446], [1.776, 0.959, 23.354], [1.882, 1.339, 16.186], [5.37, 7.915, 19.637], [8.235, 4.554, 19.362], [8.082, 7.942, 19.349], [9.467, 0.958, 23.3], [1.133, 7.903, 15.755], [4.619, 1.846, 17.411], [9.068, 2.638, 19.152], [7.025, 0.959, 23.351], [1.943, 3.003, 18.386], [4.218, 0.962, 23.298], [1.78, 4.463, 23.357], [10.845, 7.962, 21.823], [6.545, 0.871, 17.931], [10.715, 6.207, 15.678], [10.844, 4.458, 21.831], [8.814, 6.241, 15.205], [9.435, 6.212, 21.339], [9.472, 7.963, 23.292], [4.188, 6.206, 21.339], [2.929, 9.713, 22.92], [4.185, 2.714, 21.344], [5.592, 4.455, 21.83], [10.41, 6.368, 17.573], [6.709, 6.205, 21.54], [9.209, 6.293, 19.224], [10.624, 7.901, 19.663], [4.41, 3.162, 15.353], [4.278, 6.204, 15.297], [6.919, 4.888, 15.77], [10.701, 2.508, 15.471], [6.533, 4.567, 18.008], [5.184, 6.843, 16.094], [1.873, 9.894, 15.359], [7.009, 3.122, 14.587], [7.82, 5.884, 16.051], [5.336, 4.476, 19.776], [4.953, 2.166, 16.116], [0.732, 1.261, 12.077], [0.134, 0.447, 14.46], [2.834, 7.9, 19.433], [2.656, 4.562, 19.864], [2.572, 9.597, 17.529], [6.142, 7.733, 15.826], [1.569, 4.006, 19.24], [8.698, 0.625, 12.593], [6.126, 1.525, 15.716], [5.173, 6.542, 17.519]]}, "run_times": ["melt and quench of 2 cells with the learned potential PET-MAD, 64 runs (164 atoms): 3,859 to 5,714 s each on 4 vCPUs (AMD EPYC, Intel Xeon).", "r²SCAN relaxation, 127 runs (164 atoms): 118 to 786 s each on 16 vCPUs (AMD EPYC, Intel Xeon).", "HSE06 single point, 4 runs (164 atoms): 453 to 815 s each on 16 vCPUs (AMD EPYC, Intel Xeon)."]}